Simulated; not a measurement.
{"formula": "Cs2LaLuS4", "space_group": "P-3m1", "property": "relaxed structure and formation energy", "method": {"name": "r²SCAN+rVV10", "program": "dft"}, "notes": ["A learned potential took the relaxation's first steps, and DFT finished it. No distortion of lower symmetry was looked for, except any that an order of spins or orbitals brings, so the crystal may be unstable against one.", "The hull is built from a list of measured and predicted phases of these elements, in the same method. Most of those were relaxed by a learned potential and then loosely by DFT, which in a few left the potential's cell as it was.", "A label such as S1 counts that element's sites, in the structure's order.", "The formation energy is relative to bcc Cs, double hcp La, hcp Lu (ferromagnetic in r²SCAN+rVV10, unlike the real metal; the moments lower that metal by about 25 meV per Lu atom) and orthorhombic S₈.", "Our list of phases has no other structure of this formula, so none was compared.", "The gap in r²SCAN+rVV10 is typically 20 to 30% too narrow, by our tests."], "values": {"formation_energy_eV_per_atom": -2.132, "energy_above_hull_meV_per_atom": 28, "cohesive_energy_eV_per_atom": 4.97, "band_gap_eV": 2.52, "gap_is_direct": false, "least_direct_gap_eV": 2.89, "density_g_per_cm3": 4.94, "volume_Å3_per_atom": 29.72, "magnetic_order": "none", "dimensions_of_bonding": 3, "is_polar": false, "nearest_neighbours_Å": {"Lu–S": 2.76, "La–S": 2.88, "Cs–S": 3.47}, "neighbours": {"Cs": "6 S at 3.47 Å [CsS₆ trigonal prism]", "La": "6 S at 2.88 Å [LaS₆ octahedron]", "Lu": "6 S at 2.76 Å [LuS₆ octahedron, angles 83 to 97°]", "S1": "3 Lu at 2.76 Å and 3 Cs at 3.47 Å", "S2": "3 La at 2.88 Å and 3 Cs at 3.47 Å"}, "lowest_mixture_of_other_formulas": [{"formula": "CsLuS2", "space_group": "P6_3/mmc", "share_of_atoms": 0.5, "formation_energy_eV_per_atom": -2.125, "structure_is_from": "the Materials Project"}, {"formula": "CsLaS2", "space_group": "P6_3/mmc", "share_of_atoms": 0.5, "formation_energy_eV_per_atom": -2.196, "structure_is_by_analogy": true}], "energy_above_that_mixture_meV_per_atom": 28}, "structure": {"cell": {"a": 4.136, "c": 16.044}, "sites": [["Cs", "2d", "1/3", "2/3", 0.2569], ["La", "1a", 0, 0, 0], ["Lu", "1b", 0, 0, 0.5], ["S", "2d", "1/3", "2/3", 0.5858], ["S", "2d", "1/3", "2/3", 0.9]], "relaxed_in": "r²SCAN+rVV10", "before_relaxation": {"source": "a calculated one from the Open Quantum Materials Database", "space_group": "P-3m1", "cell": {"a": 4.178, "c": 16.054}, "sites": [["Cs", "2d", "1/3", "2/3", 0.2557], ["La", "1a", 0, 0, 0], ["Lu", "1b", 0, 0, 0.5], ["S", "2d", "1/3", "2/3", 0.585], ["S", "2d", "1/3", "2/3", 0.901]]}}, "notes_on_the_results": {"notes": ["Through its 6 S, La shares edges with 6 La. Through its 6 S, Lu shares edges with 6 Lu. That count leaves out Cs.", "No moments survive from a start with parallel spins.", "The band gap is indirect, from Γ to M. The least direct gap lies at M."], "on_the_method": {"known_error": "On compounds with a large volume per atom in our tests, it missed measured formation enthalpies by 0.06 eV per atom and volumes by 1.7% on average. Its competing phases and elements may have used any of our builds. Put on one zero, their energies agreed within 0.13 meV per atom in nine of ten, but about one magnetic run in fifty ended in another state."}}, "run_times": {"relaxation_and_ground_state": ["The learned potential PET-MAD, first guess at the structure, which DFT may not use (8 atoms): 18 s on 4 vCPUs (Intel Xeon).", "r²SCAN+rVV10 single point, 2 runs (8 atoms): 16 s (72 k-points, spin-polarised) and 18 s (225 k-points) on 4 vCPUs (Intel Xeon).", "r²SCAN+rVV10 relaxation (8 atoms, 72 k-points, 5 steps): 18 s on 4 vCPUs (Intel Xeon).", "r²SCAN+rVV10 single point with band energies, 2 runs (8 atoms, 72 k-points): 14 s (bands at 11 k-points) and 19 s (bands at 60 k-points) on 4 vCPUs (Intel Xeon).", "Together these used 6.9 vCPU-minutes."]}}